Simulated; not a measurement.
{"formula": "NdPm2SmN4", "space_group": "P2/m", "property": "relaxed structure and formation energy", "method": {"name": "r²SCAN", "program": "our DFT code", "known_error": "On compounds of trivalent lanthanides with 4f in the core in our tests, it missed measured volumes by 1.5% and five formation enthalpies by 0.1 eV per atom on average. Its competing phases and elements may have used any of our builds. Put on one zero, their energies agreed within 0.13 meV per atom in nine of ten, but about one magnetic run in fifty ended in another state."}, "notes": ["A learned potential took the relaxation's first steps, and DFT finished it. No distortion of lower symmetry was looked for, except any that an order of spins or orbitals brings, so the crystal may be unstable against one.", "The hull is built from a list of measured and predicted phases of these elements, in the same method. Most of those were relaxed by a learned potential and then loosely by DFT, which in a few left the potential's cell as it was.", "The density takes Pm's mass number as 145.", "A label such as Pm1 counts that element's sites, in the structure's order.", "Our list of phases has no other structure of this formula, so none was compared.", "Nd, Pm and Sm are calculated as trivalent, with their 4f electrons held in the core, so those moments and levels are left out. Their PAW files are pslibrary's, regenerated with an added f projector that was set by agreement with VASP.", "Holding 4f in the core leaves false steps in formation energy from one lanthanide to the next. The energy above the hull mostly cancels these steps. A frozen 4f shell overstates the lanthanides' contraction. In our r²SCAN tests against measured cells, insulators' volumes were typically 2% too large with Pr or Nd and 1 to 2% too small with Dy to Tm, against 0.5% too large with Y, La or Lu. Sm's empty 4f level may really lie below the conduction band, and narrow the gap.", "Promethium has no stable isotope, so this crystal is radioactive."], "caution": "Some of these results are doubtful; see the notes after them.", "structure": {"cell": {"a": 6.251, "b": 3.609, "c": 6.251, "beta": 109.47}, "sites": [["Nd", "1a", 0, 0, 0], ["Pm", "1e", 0.5, 0.5, 0], ["Pm", "1g", 0.5, 0, 0.5], ["Sm", "1f", 0, 0.5, 0.5], ["N", "2m", 0.2494, 0, 0.7478], ["N", "2n", 0.2508, 0.5, 0.2523]], "relaxed_in": "r²SCAN", "before_relaxation": {"source": "a calculated one from the Alexandria database", "space_group": "P2/m", "cell": {"a": 6.263, "b": 3.619, "c": 6.264, "beta": 109.42}, "sites": [["Nd", "1a", 0, 0, 0], ["Pm", "1e", 0.5, 0.5, 0], ["Pm", "1g", 0.5, 0, 0.5], ["Sm", "1f", 0, 0.5, 0.5], ["N", "2m", 0.2497, 0, 0.7481], ["N", "2n", 0.2511, 0.5, 0.2521]]}}, "values": {"formation_energy_eV_per_atom": -1.667, "energy_above_hull_meV_per_atom": 2, "band_gap_eV": 0.15, "gap_is_direct": true, "least_direct_gap_eV": 0.15, "density_g_per_cm3": 8.0, "volume_Å3_per_atom": 16.62, "magnetic_order_without_4f_moments": "none", "dimensions_of_bonding": 3, "is_polar": false, "nearest_neighbours_Å": {"Pm–N": 2.54, "Sm–N": 2.54, "Nd–N": 2.56}, "neighbours": {"Nd": "6 N at 2.56 Å, 6 Pm at 3.61 Å, 2 Nd at 3.61 Å and 4 Sm at 3.61 Å [NdN₆ octahedron]", "Pm1": "6 N at 2.56 Å, 4 Nd at 3.61 Å, 6 Pm at 3.61 Å and 2 Sm at 3.61 Å [PmN₆ octahedron]", "Pm2": "6 N at 2.54 Å, 4 Sm at 3.61 Å, 6 Pm at 3.61 Å and 2 Nd at 3.61 Å [PmN₆ octahedron]", "Sm": "6 N at 2.54 Å, 6 Pm at 3.61 Å, 2 Sm at 3.61 Å and 4 Nd at 3.61 Å [SmN₆ octahedron]", "N1": "3 Pm (1 at 2.54 and 2 at 2.56 Å), 2 Sm at 2.54 Å and 1 Nd at 2.56 Å", "N2": "3 Pm (2 at 2.54 and 1 at 2.56 Å), 1 Sm at 2.54 Å and 2 Nd at 2.56 Å"}, "lowest_mixture_of_other_formulas": [{"formula": "NdPmN2", "space_group": "R-3m", "share_of_atoms": 0.5, "formation_energy_eV_per_atom": -1.63, "structure_is_by_analogy": true}, {"formula": "PmN", "space_group": "Fm-3m", "share_of_atoms": 0.25, "formation_energy_eV_per_atom": -1.671, "structure_is_from": "the Materials Project"}, {"formula": "SmN", "space_group": "Fm-3m", "share_of_atoms": 0.25, "formation_energy_eV_per_atom": -1.745, "structure_is_from": "the Materials Project"}], "energy_above_that_mixture_meV_per_atom": 2}, "notes_on_the_results": {"notes": ["With a gap as narrow as this crystal's, r²SCAN can put the wrong valley lowest, as it does in Ge.", "Through its 6 N, Nd shares edges with 2 Nd, 6 Pm and 4 Sm, and corners with 6 Pm. Through its 6 N, Pm1 shares edges with 4 Nd, 6 Pm and 2 Sm, and corners with 6 Sm. Through its 6 N, Pm2 shares edges with 2 Nd, 6 Pm and 4 Sm, and corners with 6 Nd. Through its 6 N, Sm shares edges with 4 Nd, 6 Pm and 2 Sm, and corners with 6 Pm.", "The formation energy is relative to double hcp Nd, double hcp Pm, rhombohedral Sm and N₂ molecules.", "No moments survive from a start with parallel spins.", "The band gap is direct, at Γ. The conduction bands are as low at the zone-boundary point k = (0.5, 0.5, −0.5), to within 0.01 eV. Here k is in the reciprocal axes of the conventional cell.", "In r²SCAN, a gap as narrow as this crystal's is often half the real one, or less."]}, "run_times": {"relaxation_and_ground_state": ["The learned potential PET-OMat, first guess at the structure, which DFT may not use (8 atoms): 11 s on 4 vCPUs (AMD EPYC).", "Our DFT code, r²SCAN single point, 5 runs (8 atoms): from 7 s (96 k-points, light settings) to 15 s (288 k-points) on 4 vCPUs (Intel Xeon), summing to 60 s.", "Our DFT code, r²SCAN relaxation (8 atoms, 288 k-points, 6 steps): 12 s on 16 vCPUs (Intel Xeon).", "Our DFT code, r²SCAN single point with band energies (8 atoms, 168 k-points, bands at 265 k-points): 8 s on 16 vCPUs (Intel Xeon).", "Our DFT code, r²SCAN single point with band energies, 2 runs (8 atoms, 168 k-points): 10 s (bands at 39 k-points) and 20 s (bands at 30 k-points) on 4 vCPUs (Intel Xeon).", "Together these used 12 vCPU-minutes."]}}